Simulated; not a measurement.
{"property": "adsorption energy", "adsorbate": "Si(OEt)4", "adsorbate_name": "tetraethoxysilane", "adsorbate_formula": "C8H20O4Si", "surface": "TiN(111), with a full layer of O in the places of the next N, and H on one O in three", "series": ["Adsorption of the compounds SiX4 on TiN(111), with a full layer of O in the places of the next N, and H on one O in three, changing the ligands", "Adsorption of Si(OEt)4 on the metals, nitrides and oxides that meet in selective deposition, changing the surface", "Adsorption of Si(OEt)4 on TiN(111), changing how the surface is ended"], "definition": "The energy of the slab with one adsorbate, less those of the relaxed clean slab and the free adsorbate, so that a negative one means binding. It has no zero-point, thermal or spin–orbit term.", "method": "Plane-wave PAW DFT, with a dipole correction and Gaussian smearing of 0.2 eV, extrapolated to none. r²SCAN+rVV10 relaxed the slabs at a cutoff of 570 eV with a shifted 2×2 mesh, and their energies are single points with a shifted 3×3 mesh. rev-vdW-DF2 and vdW-DF2 each relaxed the lowest structure and its references again, with no search of its own (so a looser form may be lower in it) and with the slab scaled to its own lattice, at 510 eV (570 for vdW-DF2). The free adsorbate is in a box, at Γ with 0.01 eV of smearing, relaxed from a conformer that the learned potential OrbMol chose. The DFT code's cutoffs are the middle of a smooth edge, and its single points have its search for lower electronic states. The slab's runs have no spin.", "slab": "The slab was cut from the bulk crystal, with 7 atomic layers, of which 4 are Ti. The lowest 3 are held at the bulk's places. A held layer of O covers its back. Its pattern was then repeated in a wider cell. Its cell has 84 Ti, 63 N, 42 O and 7 H, and one adsorbate on one side, which is 0.62 per nm².", "search": "The learned potential PET-MAD with D3 and another learned potential proposed poses from 240 starts and 48 further moves. DFT took a few steps in 10 trials, and went on to relax 5. The search was for the whole molecule, and didn't look for its reactions, whose products may lie much lower. Starts were put in contact, so a barrier may lie between the gas and a structure here.", "known_errors": "This sort of face wasn't checked against measurements. On others r²SCAN+rVV10 mostly bound small adsorbates too strongly, with mean errors of 23% for atoms, radicals and CO on bare metals, 31% for other molecules there and 41% on bare conducting compounds. Against the RPA on its own structures, on Cu, Ru, Mo and TiN, r²SCAN+rVV10 bound molecules more strongly by 0.42 eV on average (44%, in 38 cases), and atoms and radicals by 0.45 eV (12%, in 17). rev-vdW-DF2 did so by 21% and 13%. In 70 random cases, two searches that were at least as thorough as this one differed by over 0.05 eV in five (by up to 1.2 eV, or about 50%), and in a sixth only one of them found a minimum with the molecule whole. So a lower structure is missed in a few per cent or more. In 25 cases, 1.3 to 2 times the area moved the energy by 0.02 eV on average (1%), and 0.19 at most. On ten metallic faces two more held layers moved CO's and O's energies by 0.06 eV on average (2%), and by 0.13 at most.", "notes": ["The full, ordered layer is an idealised ending."], "adsorption_energy_eV": {"r²SCAN+rVV10": -1.28, "rev-vdW-DF2": -1.13, "vdW-DF2": -1.11}, "agreement": "The 3 functionals agree on the sign. They span 0.17 eV, or 13% of r²SCAN+rVV10's value.", "log10_of_the_desorption_rate_per_s": {"about": "Only an estimate, which takes the binding energy for the barrier. Its prefactor of 1e16 per second is assumed, and could be off by two or three powers of ten. Each 0.1 eV of error in the energy is about another, and r²SCAN+rVV10 mostly binds too strongly, so the true rate is probably higher, and may lie outside the range. A reaction may come first.", "150 °C": {"r²SCAN+rVV10": 1, "range_over_the_functionals": [1, 3]}, "300 °C": {"r²SCAN+rVV10": 5, "range_over_the_functionals": [5, 6]}}, "in_r²SCAN+rVV10": {"geometry": {"about": "A bond here is a distance within 0.4 Å of the sum of two covalent radii, or 0.3 Å with H.", "binding": "No atom of it is within bonding distance of the surface. It accepts 2 hydrogen bonds.", "hydrogen_bonds_ang": [{"surface O–H···O": 1.8}, {"surface O–H···O": 2.16}], "height_of_its_lowest_O_over_the_outermost_O_ang": 2.35, "its_most_changed_bonds_free_and_adsorbed_ang": {"C–O": [[1.427, 1.447], [1.427, 1.447], [1.427, 1.442], [1.427, 1.42]]}, "largest_move_in_the_slab_but_for_H_ang": {"O": 0.04}, "shortest_distance_to_its_periodic_images_ang": 6.12}, "parts_of_the_energy_eV": {"straining_the_slab": 0.13, "straining_the_adsorbate": 0.16, "between_its_periodic_images_without_the_slab": 0.0, "joining_the_two_in_those_shapes": -1.57}, "rVV10's_term_within_the_whole_eV": -0.74, "bader_charges_e": {"net_on_the_adsorbate's_atoms": 0.03, "at_its_closest_bonds_before_and_after": {"surface H (which had bonds to 1 O)": [0.61, 0.65], "adsorbate O (which had bonds to 1 C and 1 Si)": [-1.42, -1.41]}}, "dipole_of_the_free_adsorbate_debye": 0.01, "work_function_clean_and_covered_eV": [3.53, 3.08], "d_band_centre_of_the_clean_site_from_the_fermi_level_eV": {"Ti": 0.75}, "other_relaxed_structures": [{"binding": "No atom of it is within bonding distance of the surface. It accepts 3 hydrogen bonds.", "energy_from_the_same_zero_eV": -1.28}, {"binding": "No atom of it is within bonding distance of the surface. It accepts 1 hydrogen bond.", "energy_from_the_same_zero_eV": -1.24}, {"binding": "It has become C8H22O4Si (with H2 from the slab, bonded to the surface's O). Within the slab 2 O–H bonds opened.", "energy_from_the_same_zero_eV": -0.92}], "structure": {"about": "In Å, from the slab's nearest atom, with z along the outward normal.", "cell_ang": [[13.688, 0.0, 0.0], [-6.844, 11.855, 0.0], [0.0, 0.0, 34.0]], "adsorbate": ["Si -2.32 0.38 2.06", "C -3.08 1.78 5.15", "C -2.92 0.33 4.75", "O -2.02 0.18 3.66", "H -3.48 2.37 4.32", "H -2.11 2.20 5.43", "H -3.76 1.87 6.00", "H -3.89 -0.12 4.49", "H -2.51 -0.25 5.58", "C -6.16 -0.36 2.07", "C -4.98 0.57 1.96", "O -3.79 -0.21 1.66", "H -7.05 0.21 2.35", "H -6.36 -0.85 1.12", "H -5.99 -1.12 2.84", "H -5.13 1.29 1.15", "H -4.83 1.12 2.90", "C -1.58 4.22 2.07", "C -1.16 2.77 2.07", "O -2.28 1.96 1.66", "H -2.43 4.38 2.74", "H -0.76 4.85 2.42", "H -1.84 4.56 1.07", "H -0.34 2.61 1.36", "H -0.83 2.46 3.06", "C -1.60 -2.74 2.09", "C -0.55 -1.67 1.87", "O -1.10 -0.44 1.35", "H -2.13 -2.96 1.17", "H -1.11 -3.65 2.45", "H -2.32 -2.43 2.86", "H -0.02 -1.44 2.80", "H 0.18 -2.00 1.12"], "nearest_atoms_of_the_slab": ["H 0.00 0.00 0.00", "H -4.39 -1.49 0.03", "O -5.53 1.15 -1.05", "H -3.47 3.24 0.04", "O -1.62 5.67 -1.04", "O -1.62 -2.23 -1.06", "O -0.65 2.85 -1.05", "O -7.49 -1.10 -1.03", "O 1.30 -2.80 -1.03", "O 0.30 0.03 -0.93", "H -0.65 -5.06 0.04", "O -4.53 -1.64 -0.91", "O -3.57 3.39 -0.92", "O -2.60 0.59 -1.06", "O -3.57 -4.48 -1.04", "H -8.48 1.71 0.04", "H 1.31 5.11 0.04", "O -0.65 -5.05 -0.92", "Ti -3.20 -2.84 -2.06", "Ti -1.38 -0.56 -2.08", "Ti -0.40 4.52 -2.06", "Ti -6.26 -2.25 -2.04", "Ti -3.24 5.18 -2.04", "Ti -0.31 -3.28 -2.07", "Ti -4.22 0.10 -2.08", "Ti -5.29 2.83 -2.05", "Ti -7.11 0.54 -2.07", "O 2.28 2.29 -1.04"]}}, "as_the_other_functionals_relaxed_it": {"rev-vdW-DF2": {"lattice_longer_by_percent": 0.1, "distance_from_its_H_to_O_ang": 2.19}, "vdW-DF2": {"lattice_longer_by_percent": 2.5, "binding": "No atom of it is within bonding distance of the surface. It accepts 1 hydrogen bond.", "distance_from_its_H_to_O_ang": 2.31}}, "orbital_levels_from_the_vacuum_eV": {"about": "An empty level within 1.2 eV of the vacuum is left out.", "r²SCAN+rVV10": {"free_adsorbate": {"highest_filled": -6.66}}}, "runs_below": "They are those on the slab with its adsorbate, and any that ran out of memory. The references' had like inputs, and are left out with their warnings. The first steps were stopped after six on purpose, which the DFT code can call a failure.", "run_times": ["run in the DFT code that needed more memory, 3 runs: 47 to 401 s each on 8 vCPUs (AMD EPYC, Intel Xeon).", "relaxations with a learned potential, and not DFT (229 atoms): 54 s on one shared H100.", "search for poses with the learned potential PET-MAD-S 1.6.0 and D3 (229 atoms): 3,525 s on 16 vCPUs (AMD EPYC).", "r²SCAN+rVV10 first steps from several poses in the DFT code, 3 runs (229 atoms): 2,421 to 3,518 s each on 16 vCPUs (Intel Xeon).", "r²SCAN+rVV10 relaxation, 5 runs (229 atoms): 451 to 2,149 s each on 16 vCPUs (AMD EPYC, Intel Xeon).", "r²SCAN+rVV10 single point, 5 runs (229 atoms): 478 to 2,310 s each on 32 vCPUs (Intel Xeon).", "rev-vdW-DF2 relaxation (229 atoms): 1,115 s on 16 vCPUs (Intel Xeon).", "rev-vdW-DF2 single point (229 atoms): 232 s on 32 vCPUs (Intel Xeon).", "vdW-DF2 relaxation (229 atoms): 786 s on 16 vCPUs (AMD EPYC).", "vdW-DF2 single point (229 atoms): 304 s on 32 vCPUs (AMD EPYC)."]}